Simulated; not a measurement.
{"formula": "BeCdGe2P4", "space_group": "I-4", "property": "spin–orbit splittings at the band edges", "method": {"name": "r²SCAN with spin–orbit coupling", "program": "dft", "known_error": "In our tests on 11 semiconductors with no atom heavier than tellurium, r²SCAN's split-off energies were typically 5% under the measured ones (in Carrier and Wei, arXiv:cond-mat/0403409), while its gaps are usually too narrow, and its spin splittings have had only one test against measurement (Sakano et al., arXiv:1205.3005)."}, "notes": ["The bands, and so the gap, were made self-consistent with spin–orbit coupling, with no atom moved.", "Coordinates of k are in the reciprocal axes of the conventional cell.", "The remaining notes are on the crystal's structure and ground state.", "The gap in r²SCAN is typically 20 to 30% too narrow, by our tests."], "values": {"r²SCAN_gap_without_the_coupling_eV": 1.25, "r²SCAN_gap_with_the_coupling_eV": 1.22, "valence_top_at": "Γ", "conduction_bottom_at": "zone-boundary point k = (0.5, 0.5, 0)", "valence_spin_splitting_meV": 0, "valence_spin_splitting_coefficient_α_eV_Å": "under 0.05", "conduction_spin_splitting_meV": 0, "conduction_spin_splitting_coefficient_α_eV_Å": "under 0.05"}, "structure": {"cell": {"a": 5.444, "c": 10.735}, "sites": [["Be", "2a", 0, 0, 0], ["Cd", "2c", 0, 0.5, 0.25], ["Ge", "2b", 0, 0, 0.5], ["Ge", "2d", 0, 0.5, 0.75], ["P", "8g", 0.2247, 0.2538, 0.8854]], "relaxed_in": "r²SCAN", "starting_structure": "a calculated one from the Open Quantum Materials Database"}, "ground_state": {"method": "r²SCAN", "program": "dft", "energy_above_hull_meV_per_atom": 44, "magnetic_order": "none"}, "notes_on_the_results": {"notes": ["Without the coupling, the valence edge at Γ has three levels within 233 meV. With it, the second pair of levels there lies 51 meV lower than the first, and the third 271 meV lower. The closest fit to one threefold level has a split-off energy of 89 meV. That doesn't count as a value, since unrelated levels can fit an energy so far under their spread by chance.", "Without the coupling, the conduction edge isn't a threefold level that lies clear of the other bands, so it gets no split-off energy.", "Spins at the valence edge: the band's two branches lie within 1 meV of each other. Near Γ they have no splitting that is linear in k, or one with a coefficient under 0.05 eV Å.", "Spins at the conduction edge: the band's two branches lie within 1 meV of each other. Near the zone-boundary point k = (0.5, 0.5, 0) they have no splitting that is linear in k, or one with a coefficient under 0.05 eV Å."]}, "run_times": {"this_property": ["r²SCAN+SOC single point with band energies (8 atoms, 75 k-points, with a search for the band edges over many further k-points): 19 s on 16 vCPUs (AMD EPYC)."]}}